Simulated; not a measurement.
{"formula": "Ba4GaSn3", "space_group": "Pmm2", "property": "plasma frequency and Fermi velocity", "method": {"name": "r²SCAN", "program": "The DFT code and BoltzTraP2 26.3.1", "known_error": "In our tests on 28 metals, its plasma frequencies missed the measured ones by 13% in the median and were mostly too high, most of all in the magnets Fe and FeSn, at 1.7 and 2.6 times the measured."}, "notes": ["BoltzTraP2 interpolated the bands from 315 irreducible k-points. The sums over the Fermi surface are at 300 K, without spin–orbit coupling. The plasma frequency is Drude's, unscreened. All electrons are taken to have one mean free path λ, which isn't calculated. Correlations that make electrons heavier are left out.", "These are the figures of the magnetic order that is given, and can change much with that order."], "caution": "The crystal's structure or ground state is in some doubt; see the notes after the results.", "values": {"plasma_frequency_eV": 1.75, "rms_fermi_velocity_1e5_m_per_s": 3.44, "resistivity_times_mean_free_path_1e-16_ohm_m2": 66.6, "lowest_plasma_frequency_eV": 0.36, "highest_plasma_frequency_eV": 2.14, "resistivity_times_mean_free_path_along_best_axis_1e-16_ohm_m2": 45.2, "resistivity_times_mean_free_path_along_worst_axis_1e-16_ohm_m2": null, "spin_polarisation_of_current_percent": 2}, "structure": {"cell": {"a": 4.663, "b": 5.283, "c": 12.68}, "sites": [["Ba", "1a", 0, 0, 0], ["Ba", "1b", 0, 0.5, 0.4954], ["Ba", "1c", 0.5, 0, 0.7234], ["Ba", "1d", 0.5, 0.5, 0.2265], ["Ga", "1a", 0, 0, 0.2911], ["Sn", "1b", 0, 0.5, 0.7896], ["Sn", "1c", 0.5, 0, 0.4258], ["Sn", "1d", 0.5, 0.5, 0.9329]], "relaxed_in": "r²SCAN", "starting_structure": "a calculated one from the Materials Project"}, "ground_state": {"method": "r²SCAN", "program": "dft", "energy_above_hull_meV_per_atom": 32, "magnetic_order": "ferromagnetic", "kind_of_order_is_decided_in_this_method": false}, "notes_on_the_results": {"notes": ["The plasma frequency is 2.14 eV along a, 2.11 along b and 0.36 along c, with a root mean square of 1.75.", "The resistivity times λ is 45.2 × 10⁻¹⁶ Ω m² along a, 45.5 along b and 1100 along c, with a harmonic mean of 66.6. A product of over 999 isn't given as a value, since it is only rough, and the k-mesh's noise can make it far too low.", "The mean plasma frequency is 1.25 eV for the majority spin and 1.23 eV for the minority spin, which add in squares. In these sums the two spins have 0.10 and 0.28 states per eV and atom, with root-mean-square velocities of 4.74 and 2.82 × 10⁵ m/s. With one relaxation time, the current's spin polarisation is 2%, in favour of the majority spin.", "The remaining notes are on the crystal's structure and ground state.", "The magnetic order is undecided, since no order with opposed spins was tried. DFT often gives a metal weak moments that the real one lacks, so this one's may not be real."]}, "run_times": {"this_property": ["r²SCAN single point with band energies, 5 runs (8 atoms, 288 k-points, spin-polarised): from 30 s (bands at 138 k-points) to 61 s (bands at 320 k-points) on 16 vCPUs (AMD EPYC), summing to 3.6 min.", "BoltzTraP2, band interpolation and Boltzmann transport, 3 runs (8 atoms, 10 bands): from 3 s (54 irreducible k-points) to 5 s (315 irreducible k-points) on 4 vCPUs (AMD EPYC), summing to 11 s.", "Together these used 59 vCPU-minutes."]}}